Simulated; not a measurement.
{"formula": "Ca2Pd3PtAl4", "space_group": "P-4m2", "property": "plasma frequency and Fermi velocity", "method": {"name": "r²SCAN", "program": "The DFT code and BoltzTraP2 26.3.1", "known_error": "In our tests on 28 metals, its plasma frequencies missed the measured ones by 13% in the median and were mostly too high, most of all in the magnets Fe and FeSn, at 1.7 and 2.6 times the measured."}, "notes": ["BoltzTraP2 interpolated the bands from 276 irreducible k-points. The sums over the Fermi surface are at 300 K, without spin–orbit coupling. The plasma frequency is Drude's, unscreened. All electrons are taken to have one mean free path λ, which isn't calculated. Correlations that make electrons heavier are left out."], "values": {"plasma_frequency_eV": 4.94, "rms_fermi_velocity_1e5_m_per_s": 6.2, "resistivity_times_mean_free_path_1e-16_ohm_m2": 13.4, "lowest_plasma_frequency_eV": 4.04, "highest_plasma_frequency_eV": 5.34, "resistivity_times_mean_free_path_along_best_axis_1e-16_ohm_m2": 11.2, "resistivity_times_mean_free_path_along_worst_axis_1e-16_ohm_m2": 21.8}, "structure": {"cell": {"a": 4.334, "c": 10.031}, "sites": [["Ca", "2g", 0, 0.5, 0.2438], ["Pd", "1a", 0, 0, 0], ["Pd", "2g", 0, 0.5, 0.6311], ["Pt", "1b", 0.5, 0.5, 0], ["Al", "1c", 0.5, 0.5, 0.5], ["Al", "1d", 0, 0, 0.5], ["Al", "2g", 0, 0.5, 0.8778]], "relaxed_in": "r²SCAN", "starting_structure": "a calculated one from the Alexandria database"}, "ground_state": {"method": "r²SCAN", "program": "dft", "energy_above_hull_meV_per_atom": 44, "magnetic_order": "none"}, "notes_on_the_results": {"notes": ["The plasma frequency is 5.34 eV in the ab plane and 4.04 along c, with a root mean square of 4.94. On their own k-mesh, these sums have 0.46 states per eV and atom at the Fermi level.", "The resistivity times λ is 11.2 × 10⁻¹⁶ Ω m² in the ab plane and 21.8 along c, with a harmonic mean of 13.4."]}, "run_times": {"this_property": ["r²SCAN single point with band energies (10 atoms, 256 k-points, bands at 50 k-points): 25 s on 4 vCPUs (AMD EPYC).", "r²SCAN single point with band energies, 4 runs (10 atoms, 256 k-points): from 11 s (bands at 276 k-points) to 17 s (bands at 320 k-points) on 16 vCPUs, summing to 56 s.", "BoltzTraP2, band interpolation and Boltzmann transport, 3 runs (10 atoms, 10 bands): from 7 s (50 irreducible k-points) to 9 s (126 irreducible k-points) on 4 vCPUs (AMD EPYC), summing to 24 s.", "Together these used 18 vCPU-minutes."]}}